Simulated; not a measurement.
{"formula": "ScZrPt2", "space_group": "Amm2", "property": "relaxed structure and formation energy", "method": {"name": "r²SCAN", "program": "our DFT code", "known_error": "On alloys and other crystals with few anions or none in our tests, it missed measured formation enthalpies by 0.05 eV per atom and volumes by 1.5% on average. Its competing phases and elements may have used any of our builds. Put on one zero, their energies agreed within 0.13 meV per atom in nine of ten, but about one magnetic run in fifty ended in another state."}, "notes": ["A learned potential took the relaxation's first steps, and DFT finished it. No distortion of lower symmetry was looked for, except any that an order of spins or orbitals brings, so the crystal may be unstable against one.", "The values with spin–orbit coupling rest on a further run, with no atom moved. All the others leave it out. In our tests on six compounds, our DFT code and VASP differed by 0.01 eV per atom on average in the coupling's effect on the formation energy.", "The hull is built from a list of measured and predicted phases of these elements, in the same method. Most of those were relaxed by a learned potential and then loosely by DFT, which in a few left the potential's cell as it was.", "In our tests the cohesive energies of 22 transition metals missed by 0.4 eV per atom on average, and a compound carries its elements' errors in proportion.", "The states at the Fermi level are averaged over about 0.1 eV.", "A label such as Pt1 counts that element's sites, in the structure's order.", "The formation energy is relative to hcp Sc (ferromagnetic in r²SCAN, unlike the real metal; the moments lower that metal by about 40 meV per Sc atom), ω-Zr (lower in r²SCAN than its usual form) and fcc Pt.", "Our list of phases has no other structure of this formula, so none was compared."], "values": {"formation_energy_eV_per_atom": -1.242, "energy_above_hull_meV_per_atom": 21, "cohesive_energy_eV_per_atom": 6.51, "band_gap_eV": 0.0, "states_at_fermi_level_per_eV_per_atom": 0.59, "unenhanced_sommerfeld_coefficient_mJ_per_K2_per_mol_of_atoms": 1.4, "density_g_per_cm3": 11.6, "volume_Å3_per_atom": 18.84, "magnetic_order": "none", "formation_energy_with_spin_orbit_eV_per_atom": -1.228, "band_gap_with_spin_orbit_eV": 0.0, "states_at_fermi_level_with_spin_orbit_per_eV_per_atom": 0.54, "dimensions_of_bonding": 3, "is_polar": true, "nearest_neighbours_Å": {"Sc–Pt": 2.72, "Zr–Pt": 2.72}, "neighbours": {"Sc": "7 Pt (1 at 2.72, 4 at 2.81 and 2 at 2.92 Å), 2 Sc at 3.42 Å and 6 Zr (4 at 3.54 and 2 at 3.60 Å)", "Zr": "7 Pt (1 at 2.72, 4 at 2.81 and 2 at 2.92 Å), 2 Zr at 3.42 Å and 6 Sc (4 at 3.54 and 2 at 3.60 Å)", "Pt1": "3 Sc (1 at 2.72 and 2 at 2.92 Å), 4 Zr at 2.81 Å and 2 Pt at 2.85 Å", "Pt2": "3 Zr (1 at 2.72 and 2 at 2.92 Å), 4 Sc at 2.81 Å and 2 Pt at 2.85 Å"}, "lowest_mixture_of_other_formulas": [{"formula": "ScPt", "space_group": "Cmcm", "share_of_atoms": 0.5, "formation_energy_eV_per_atom": -1.32, "structure_is_from": "OQMD"}, {"formula": "ZrPt", "space_group": "Cmcm", "share_of_atoms": 0.5, "formation_energy_eV_per_atom": -1.207, "structure_is_from": "the Materials Project"}], "energy_above_that_mixture_meV_per_atom": 21}, "structure": {"cell": {"a": 4.33, "b": 3.419, "c": 10.18}, "sites": [["Sc", "2a", 0, 0, 0], ["Zr", "2b", 0.5, 0, 0.2828], ["Pt", "2a", 0, 0, 0.7327], ["Pt", "2b", 0.5, 0, 0.5501]], "relaxed_in": "r²SCAN", "before_relaxation": {"source": "a calculated one from the Alexandria database", "space_group": "Amm2", "cell": {"a": 4.355, "b": 3.444, "c": 10.217}, "sites": [["Sc", "2a", 0, 0, 0], ["Zr", "2b", 0.5, 0, 0.2835], ["Pt", "2a", 0, 0, 0.733], ["Pt", "2b", 0.5, 0, 0.5506]]}}, "notes_on_the_results": {"notes": ["The ScPt in the mixture lies 15 meV per atom below a measured form, which is in space group Pm-3m (COD 1523662).", "No lower state came from starting with parallel or opposed spins."]}, "run_times": {"relaxation_and_ground_state": ["The learned potential PET-MAD, first guess at the structure, which DFT may not use (4 atoms): 10 s on 4 vCPUs (AMD EPYC).", "Our DFT code, r²SCAN single point, 12 runs: from 6 s (4 atoms, 420 k-points, light settings) to 34 s (8 atoms, 200 k-points, spin-polarised, light settings) on 4 vCPUs (AMD EPYC), summing to 3.1 min.", "Our DFT code, r²SCAN relaxation (4 atoms, 480 k-points, 6 steps): 22 s on 4 vCPUs (AMD EPYC).", "Our DFT code, r²SCAN relaxation (4 atoms, 3,000 k-points, 7 steps): 25 s on 16 vCPUs (AMD EPYC).", "Our DFT code, r²SCAN single point with band energies (4 atoms, 576 k-points, bands at 446 k-points): 24 s on 4 vCPUs (AMD EPYC).", "Our DFT code, r²SCAN single point with density of states (4 atoms, 1,944 k-points): 22 s on 4 vCPUs (AMD EPYC).", "Our DFT code, r²SCAN+SOC single point with density of states (4 atoms, 1,944 k-points): 26 s on 16 vCPUs (AMD EPYC).", "Together these used 31 vCPU-minutes."]}}